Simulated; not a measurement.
{"formula": "Rb2Be2Si2O7", "space_group": "Pnn2", "property": "Bader charges", "method": {"name": "r²SCAN, with Bader's analysis of the density", "program": "our DFT code", "known_error": "In our tests on over 100 crystals, our DFT code's and VASP's mean charges of an element differed by 0.01 e in the median, and by about 0.3 e at most, in perchlorates, where our DFT code's match a calculation with all the electrons."}, "notes": ["A Bader charge is not an oxidation state: in a salt it's usually smaller, and in an alloy it also counts how the atoms share the space.", "Our own script averages the atoms' charges, and gives any maximum of the density on a bond between two like atoms of a non-metal or metalloid to those atoms.", "The remaining notes are on the crystal's structure and ground state.", "The gap in r²SCAN is typically 20 to 30% too narrow, by our tests."], "values": {"mean_charges_e": {"Rb": 0.88, "Be": 1.76, "Si": 3.34, "O": -1.71}, "mean_basin_volumes_Å3": {"Rb": 25.6, "Be": 1.6, "Si": 2.7, "O": 18.6}}, "structure": {"cell": {"a": 5.146, "b": 8.307, "c": 8.917}, "sites": [["Rb", "2a", 0, 0, 0], ["Rb", "2b", 0, 0.5, 0.0518], ["Be", "4c", 0.0026, 0.257, 0.6869], ["Si", "4c", 0.0022, 0.1976, 0.3561], ["O", "2a", 0, 0, 0.3665], ["O", "4c", 0.0765, 0.2634, 0.5208], ["O", "4c", 0.215, 0.2461, 0.8064], ["O", "4c", 0.2166, 0.2499, 0.2334]], "relaxed_in": "r²SCAN", "starting_structure": "a calculated one from the Materials Project"}, "ground_state": {"method": "r²SCAN", "program": "our DFT code", "energy_above_hull_meV_per_atom": 2, "magnetic_order": "none"}, "run_times": {"this_property": ["Our DFT code, r²SCAN single point with Bader charges (26 atoms, 108 k-points): 13 s on 16 vCPUs (AMD EPYC)."]}}